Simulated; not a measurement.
{"fragment": "Al(CH3)2BrCl", "formula": "AlC2H6BrCl", "face": "D0₂₃-ZrAl₃(110)", "about": "Part of a network of reactions for the thermal atomic layer deposition of ZrAl3 on itself. The slab was cut from the crystal at rev-vdW-DF2's lattice (a = 4.007, c = 17.296 Å), and is 8.6 Å thick, with its lowest 57% of atoms held and Al outermost. In rev-vdW-DF2 it had the lowest surface energy of 26 endings of 5 low-index faces that aren't polar, each in its smallest cell, at chemical potentials midway between those of the film's equilibria with its two neighbouring solids. In rev-vdW-DF2's tests of this slab with Cl, CO and an adatom, a finer k-mesh than the energies' moved an energy of adsorption by up to 0.03 eV (1.9%), a wider cell (where the site was the same) by 0.01 eV (0.7%), and more held layers by 0.05 eV (3.6%), where the percentages are of those energies' mean size. The film is taken to be this form of the crystal, though it may grow in another, or be amorphous.", "method": "Plane-wave PAW DFT. rev-vdW-DF2 made the structures and vibrations, from starts that learned potentials proposed, and r²SCAN+rVV10, optB88-vdW and RPBE are single points on those structures. optB88-vdW is close kin to rev-vdW-DF2, so their agreement shows little, and RPBE has no dispersion, so it binds large fragments too weakly. A star marks what is adsorbed. Each fragment is alone in its cell on a clean face, where a film that grows is crowded and rough. Energies are electronic, with no zero-point energy unless they say so. The slab is Al66Zr18, with its lowest 48 atoms held, in a cell of 1.47 nm² by 27.5 Å, with a dipole correction. Its k-mesh is 2×2 shifted for structures and 3×3 shifted for energies, which are extrapolated from a Gaussian smearing of 0.2 eV. Each energy had a search for lower electronic states. rev-vdW-DF2's also tested for a magnet, and the other methods have spin only where it found one. Free molecules and solids were relaxed in rev-vdW-DF2 too, in cells and meshes of their own, and each method has one cutoff for them and the slab. Atoms count as bonded within 1.22 times the sum of their covalent radii plus 0.1 Å, and hollows of different stacking aren't told apart. Wavenumbers are with the slab held still, so by the reduced mass the stretch of a bond to one of its atoms is too low, by up to about half where that atom is much the lighter.", "search": "The learned potential PET-MAD relaxed 112 starts, which were made by docking it at random sites. It then tried 96 changes to the lowest. Another learned potential relaxed 144 more starts. DFT relaxed 5 of the proposed structures.", "known_errors": ["Against 9 binding energies of H, O and small molecules on Ru, Rh and Ir, derived from measurements, the mean absolute error was 0.33 eV (29% of the mean size) in rev-vdW-DF2, 0.49 (43%) in r²SCAN+rVV10, 0.33 (29%) in optB88-vdW and 0.29 (25%) in RPBE. In rev-vdW-DF2, all of them were too strong. RPBE's error is mostly that of NH₃ and two alkanes, which it binds too weakly or not at all. In rev-vdW-DF2, 7 differences between them of over 0.2 eV (0.61 on average) were 25% off, and 100% had the right sign. So rev-vdW-DF2 missed our pass mark (0.2 eV and 25%, with differences under 50% off and 85% right in sign). Trends between faces are barely tested. No measured case had a halogen, a precursor or a large ligand, or was on Mo or a compound.", "In all 26 whole reactions that were checked against tabulated enthalpies (of metal halides, carbonyls and RuO₄), all four methods put the way from the gaseous precursor to the film too far uphill, by a mean 1.6 to 1.9 eV a molecule (47% to 57% of the mean size). Their spread doesn't show this error, and how it's shared among the steps is unknown.", "A random 75 early fragments were searched again, about three times as hard and from another seed. In rev-vdW-DF2 that found a state over 0.1 eV lower (3% of a mean formation energy) in 6 of them, by at most 0.8 eV. The larger ones among them had had about 50 to 65 starts on PET-MAD, where later ones have 112."], "first_starts_that_became_something_else_on_PET-MAD": {"Al(CH3)2Cl* + Br*": 25, "Al(CH3)2Br* + Cl*": 15, "Al(CH3)Cl* + CH3* + Br*": 7, "Al(CH3)BrCl* + CH3*": 5, "others": 3}, "formation_energy_eV": {"reaction": "Al(solid) + HBr(g) + 2 CH4(g) + HCl(g) → Al(CH3)2BrCl* + 2 H2(g)", "rev-vdW-DF2": -2.76, "r²SCAN+rVV10": -2.84, "optB88-vdW": -3.15, "RPBE": -1.73, "range": "1.42 eV, 54% of their mean size (0.39 eV without RPBE)", "signs": "agree"}, "in_rev-vdW-DF2": {"bonded": "Br to 1 Al; Cl to 1 Al", "bonds_to_the_slab_Å": {"Br2–Al(s)": [2.57], "Cl11–Al(s)": [2.4]}, "own_bonds_Å": {"Al1–Br2": 2.49, "Al1–C3": 1.95, "Al1–C7": 1.95, "Al1–Cl11": 2.32}, "bader_charge_e": -0.91, "bader_charges_e": {"Al1": 2.27, "Br2": -0.82, "C3": -0.71, "C7": -0.73, "Cl11": -0.88}, "work_function_eV": {"clean": 4.21, "with_it": 4.37}, "largest_move_of_a_slab_atom_Å": 0.1, "poses_and_their_eV_above_it_on_the_structures_mesh": [["Br to 1 Al; Cl to 1 Al", 0.0], ["Br to 1 Al; Cl to 1 Al", 0.02], ["Br to 1 Al; Cl to 1 Al", 0.07], ["Br to 1 Al; Cl to 1 Al", 0.12]], "structure_Å": "Al1 0.00 0.00 3.69; Br2 0.67 2.13 2.60; C3 -0.63 0.49 5.47; H4 -1.39 1.28 5.44; H5 -1.07 -0.38 5.99; H6 0.20 0.86 6.10; C7 1.34 -1.35 3.25; H8 2.31 -1.13 3.74; H9 1.02 -2.35 3.58; H10 1.52 -1.39 2.16; Cl11 -1.90 -0.45 2.45; Al(s) 0.45 1.72 0.07; Al(s) -1.52 -0.28 0.08"}, "run_times": ["a search for a fragment's poses with the learned potential PET-MAD (95 atoms): 859 s on 16 vCPUs (AMD EPYC).", "relaxations with a learned potential, and not DFT (95 atoms): 10 s on one shared H100.", "rev-vdW-DF2 relaxation of a slab, 6 runs (84 to 95 atoms): 34 to 572 s each on 16 vCPUs (AMD EPYC, Intel Xeon).", "rev-vdW-DF2 single point on a slab, with a search for lower electronic states, 3 runs (84 to 95 atoms): 20 to 363 s each on 16 vCPUs (AMD EPYC).", "r²SCAN+rVV10 single point on a slab, with a search for lower electronic states, 2 runs (84 to 95 atoms): 112 to 223 s each on 16 vCPUs (AMD EPYC).", "optB88-vdW single point on a slab, with a search for lower electronic states, 2 runs (84 to 95 atoms): 69 to 71 s each on 16 vCPUs (AMD EPYC, Intel Xeon).", "RPBE single point on a slab, with a search for lower electronic states, 2 runs (84 to 95 atoms): 30 to 71 s each on 16 vCPUs (AMD EPYC, Intel Xeon).", "rev-vdW-DF2 force constants of an adsorbate by finite differences in the DFT code, 2 runs (95 atoms): 778 to 1,574 s each on 16 vCPUs (AMD EPYC, Intel Xeon)."]}